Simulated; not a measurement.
{"formula": "GaCrAsO6", "space_group": "P4_2nm", "property": "magnetic ordering temperature, exchange couplings and magnons", "method": {"name": "r²SCAN+U (U = 1 eV on Cr) fit to collinear orders' energies, with a classical Monte Carlo", "program": "The DFT code and UppASD 6.0.2", "known_error": "On oxides and fluorides with a U it was mostly too low, and came within a quarter of the measured ordering temperature for 7 of 9 in our first test but only 1 of 11 in a second, where it gave 0.1 to 2 times the measured one, and it was far too high for a ferromagnetic iodide."}, "notes": ["The couplings are from the energies of collinear orders, with the relaxed crystal held. 14 runs were made, in cells of up to 36 atoms. The k-meshes have 50 to 100 points.", "The Curie–Weiss temperature is much rougher than an ordering temperature, and can have the wrong sign where couplings compete.", "A coupling's neighbours are the number of such pairs that an atom of its first site has, on average.", "With the same couplings, quantum spins S would have mean-field and Curie–Weiss temperatures (S + 1)/S times as large as these classical ones.", "With a U the couplings and magnons may still be too strong. Classical spins order too low, which can hide that in the temperature.", "The remaining notes are on the crystal's structure and ground state.", "r²SCAN+U can choose the wrong magnetic order, or give one to a crystal that really has none."], "caution": "Some of these results are doubtful; see the notes after them.", "values": {"curie_temperature_K": 17, "mean_field_temperature_K": 27, "curie_weiss_temperature_K": 27, "model_keeps_the_order": true, "magnon_bandwidth_meV": 20, "spin_wave_stiffness_meV_Å2": 15, "exchange_stiffness_pJ_per_m": 0.14, "mean_spins_with_what_they_induce_μB": {"Cr": 2.0}, "chief_couplings": [{"pair": "Cr–Cr", "distance_Å": 4.42, "neighbours": 4, "J_meV": -0.59}, {"pair": "Cr–Cr", "distance_Å": 5.36, "neighbours": 4, "J_meV": 1.51}, {"pair": "Cr–Cr", "distance_Å": 5.36, "neighbours": 4, "J_meV": 0.99}, {"pair": "Cr–Cr", "distance_Å": 6.25, "neighbours": 2, "J_meV": -0.34}]}, "structure": {"cell": {"a": 4.417, "c": 8.721}, "sites": [["Ga", "2a", 0, 0, 0], ["Cr", "2a", 0, 0, 0.3307], ["As", "2a", 0, 0, 0.6647], ["O", "4c", 0.1882, 0.1882, 0.5043], ["O", "4c", 0.1957, 0.1957, 0.8239], ["O", "4c", 0.206, 0.206, 0.1684]], "relaxed_in": "r²SCAN+U (U = 1 eV on Cr)", "starting_structure": "a calculated one from the Alexandria database"}, "ground_state": {"method": "r²SCAN+U", "program": "dft", "energy_above_hull_meV_per_atom": 36, "magnetic_order": "ferromagnetic"}, "notes_on_the_results": {"notes": ["They are fitted to E = −Σ J e·e over pairs of unit vectors, so a positive J favours parallel spins. There are 5 couplings, out to 8.7 Å, which take in those of longer bonds. Of the couplings, 1 is too small to tell from none, and taken as none. The fit has no separate term for 3 bonds within that reach. The fit misses the energies by 0.06 meV per spin, where those energies span 10 meV per spin.", "All of one atom's couplings add up to: Cr +6.93 meV.", "In the model this order is stable against every small turn, so no spiral, canting or other order lies lower.", "Couplings that oppose this order cancel 30% of those that favour it. The Monte Carlo's figure is sensitive to errors in that share.", "The magnons are from linear spin-wave theory without anisotropy. Their stiffness is the geometric mean of three principal values that run from 6.2 to 95 meV Å².", "The remaining notes are on the crystal's structure and ground state.", "In our tests on oxides of tetravalent or pentavalent Cr, so narrow a gap in r²SCAN with a U was typically a quarter of HSE06's. So it may be several times too narrow, though the only one that we could set against measurement was too wide."]}, "run_times": {"this_property": ["r²SCAN+U single point, 3 runs (spin-polarised): from 23 s (18 atoms, 100 k-points) to 63 s (36 atoms, 50 k-points) on 4 vCPUs (AMD EPYC), summing to 2.1 min.", "r²SCAN+U single point, 11 runs (36 atoms, spin-polarised): from 17 s (75 k-points) to 37 s (60 k-points) on 16 vCPUs (AMD EPYC), summing to 5.2 min.", "UppASD, classical Heisenberg Monte Carlo temperature scan with the model's ground state and spin waves (2 spins and 14 couplings per cell, supercells of some thousands of spins): 17 s on 16 vCPUs (AMD EPYC).", "Together these used 97 vCPU-minutes."]}}